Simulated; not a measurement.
{"formula": "Ti6TaSn3", "space_group": "P2_1/m", "property": "relaxed structure and formation energy", "method": {"name": "r²SCAN", "program": "dft", "known_error": "On alloys and other crystals with few anions or none in our tests, it missed measured formation enthalpies by 0.05 eV per atom and volumes by 1.5% on average. Its competing phases and elements may have used any of our builds. Put on one zero, their energies agreed within 0.13 meV per atom in nine of ten, but about one magnetic run in fifty ended in another state."}, "notes": ["A learned potential took the relaxation's first steps, and DFT finished it. No distortion of lower symmetry was looked for, except any that an order of spins or orbitals brings, so the crystal may be unstable against one.", "The values with spin–orbit coupling rest on a further run, with no atom moved and the spins started along c. All the others leave it out.", "The hull is built from a list of measured and predicted phases of these elements, in the same method. Most of those were relaxed by a learned potential and then loosely by DFT, which in a few left the potential's cell as it was.", "In our tests the cohesive energies of 22 transition metals missed by 0.4 eV per atom on average, and a compound carries its elements' errors in proportion.", "The states at the Fermi level are averaged over about 0.1 eV.", "A label such as Ti1 counts that element's sites, in the structure's order.", "The formation energy is relative to ω-Ti (lower in r²SCAN than its usual form), bcc Ta and grey Sn.", "Our list of phases has no other structure of this formula, so none was compared.", "r²SCAN puts grey tin, the reference for Sn, about 0.1 eV per atom too far below white tin, the metal (against the real difference in Mehl et al., arXiv:2010.07168). So a metal's formation energy can be about 0.1 eV too high for each Sn atom, as our fit to measured intermetallics also finds, with a wide scatter. That changes its energy above the hull only where elemental Sn is a competing phase.", "r²SCAN can give a metal moments that are too large, or that the real one lacks, and can choose the wrong order."], "structure": {"cell": {"a": 7.922, "b": 4.83, "c": 10.228, "beta": 110.42}, "sites": [["Ti", "2e", 0.0335, 0.25, 0.4181], ["Ti", "2e", 0.257, 0.25, 0.0139], ["Ti", "2e", 0.3393, 0.25, 0.3054], ["Ti", "2e", 0.4381, 0.25, 0.6154], ["Ti", "2e", 0.6315, 0.25, 0.2015], ["Ti", "2e", 0.8483, 0.25, 0.8149], ["Ta", "2e", 0.5514, 0.25, 0.9053], ["Sn", "2e", 0.1585, 0.25, 0.7209], ["Sn", "2e", 0.7239, 0.25, 0.5178], ["Sn", "2e", 0.9476, 0.25, 0.1135]], "relaxed_in": "r²SCAN", "before_relaxation": {"source": "a calculated one from the Alexandria database", "space_group": "P2_1/m", "cell": {"a": 7.929, "b": 4.841, "c": 10.194, "beta": 110.16}, "sites": [["Ti", "2e", 0.0399, 0.25, 0.414], ["Ti", "2e", 0.2602, 0.25, 0.0149], ["Ti", "2e", 0.3375, 0.25, 0.3059], ["Ti", "2e", 0.4392, 0.25, 0.6158], ["Ti", "2e", 0.6312, 0.25, 0.2012], ["Ti", "2e", 0.8467, 0.25, 0.8112], ["Ta", "2e", 0.551, 0.25, 0.9044], ["Sn", "2e", 0.1562, 0.25, 0.7181], ["Sn", "2e", 0.7238, 0.25, 0.5154], ["Sn", "2e", 0.9478, 0.25, 0.1115]]}}, "values": {"formation_energy_eV_per_atom": -0.28, "energy_above_hull_meV_per_atom": 69, "cohesive_energy_eV_per_atom": 4.86, "band_gap_eV": 0.0, "states_at_fermi_level_per_eV_per_atom": 0.67, "unenhanced_sommerfeld_coefficient_mJ_per_K2_per_mol_of_atoms": 1.58, "density_g_per_cm3": 7.46, "volume_Å3_per_atom": 18.34, "magnetic_order": "ferrimagnetic", "kind_of_order_is_decided_in_this_method": true, "net_moment_μB_per_formula_unit": 0.56, "formation_energy_with_spin_orbit_eV_per_atom": -0.28, "band_gap_with_spin_orbit_eV": 0.0, "states_at_fermi_level_with_spin_orbit_per_eV_per_atom": 0.68, "dimensions_of_bonding": 3, "is_polar": false, "nearest_neighbours_Å": {"Ti–Sn": 2.77, "Ti–Ta": 2.78, "Ti–Ti": 2.82}, "neighbours": {"Ti1": "7 Sn at 2.90 to 3.01 Å and 5 Ti at 3.02 to 3.18 Å [anticuboctahedron]", "Ti2 and Ti5": "3 Ta at 2.82 to 2.91 Å, 5 Ti at 2.82 to 3.26 Å and 4 Sn at 2.82 to 3.06 Å", "Ti3": "8 Ti at 2.82 to 3.02 Å, 4 Sn (1 at 3.04, 1 at 3.06 and 2 at 3.16 Å) and 2 Ta at 3.54 Å", "Ti4": "4 Sn (1 at 2.77, 1 at 2.78 and 2 at 2.85 Å), 1 Ta at 2.78 Å and 7 Ti at 2.93 to 3.22 Å [anticuboctahedron]", "Ti6": "1 Ta at 2.81 Å, 5 Sn at 2.85 to 2.94 Å and 6 Ti at 2.88 to 3.26 Å", "Ta": "10 Ti (8 at 2.78 to 2.91 and 2 at 3.54 Å), 2 Sn at 3.02 and 3.12 Å and 2 Ta at 3.37 Å", "Sn1": "8 Ti at 2.78 to 2.94 Å, 1 Ta at 3.02 Å and 3 Sn (2 at 3.23 and 1 at 3.34 Å)", "Sn2": "11 Ti at 2.77 to 3.16 Å and 1 Sn at 3.34 Å", "Sn3": "9 Ti at 2.86 to 3.04 Å, 1 Ta at 3.12 Å and 2 Sn at 3.23 Å"}, "lowest_mixture_of_other_formulas": [{"formula": "Ti2Sn", "space_group": "P6_3/mmc", "share_of_atoms": 0.6, "formation_energy_eV_per_atom": -0.382, "structure_is_from": "the Materials Project"}, {"formula": "Ti2TaSn", "space_group": "Cmcm", "share_of_atoms": 0.4, "formation_energy_eV_per_atom": -0.299, "structure_is_by_analogy": true}], "energy_above_that_mixture_meV_per_atom": 69}, "run_times": {"relaxation_and_ground_state": ["The learned potential PET-MAD, first guess at the structure, which DFT may not use (20 atoms): 12 s on 4 vCPUs (AMD EPYC).", "r²SCAN single point (20 atoms, 32 k-points, spin-polarised): 2.6 min on 4 vCPUs (Intel Xeon).", "r²SCAN single point, 7 runs (spin-polarised, light settings): from 80 s (20 atoms, 120 k-points) to 24 min (40 atoms, 60 k-points) on 16 vCPUs, summing to 66 min.", "r²SCAN relaxation (20 atoms, 120 k-points, spin-polarised, 7 steps): 9.4 min on 16 vCPUs (Intel Xeon).", "r²SCAN single point, 68 runs: from 6 s (20 atoms, 120 k-points, light settings) to 5.8 min (40 atoms, 75 k-points, spin-polarised, light settings) on 16 vCPUs, summing to 91 min.", "r²SCAN relaxation, 3 runs (spin-polarised, 6 steps): from 59 s (20 atoms, 240 k-points) to 7.3 min (40 atoms, 120 k-points) on 16 vCPUs, summing to 11 min.", "r²SCAN single point with band energies (20 atoms, 240 k-points, bands at 198 k-points, spin-polarised): 1.8 min on 16 vCPUs (Intel Xeon).", "r²SCAN single point with density of states (20 atoms, 50 k-points, 400-point k-mesh for the density of states, spin-polarised): 1.7 min on 16 vCPUs (Intel Xeon).", "r²SCAN+SOC single point with density of states (20 atoms, 50 k-points, 400-point k-mesh for the density of states): 4.8 min on 16 vCPUs (Intel Xeon).", "Together these used 50 vCPU-hours."]}}